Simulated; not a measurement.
{"property": "adsorption energy", "adsorbate": "Si(OEt)4", "adsorbate_name": "tetraethoxysilane", "adsorbate_formula": "C8H20O4Si", "surface": "W(110), with half a layer of O in threefold hollows (2×1)", "series": ["Adsorption of the compounds SiX4 on W(110), with half a layer of O in threefold hollows (2×1), changing the ligands", "Adsorption of Si(OEt)4 on metals with adsorbed O, changing the metal, with its usual cover of O"], "definition": "The energy of the slab with one adsorbate, less those of the relaxed clean slab and the free adsorbate, so that a negative one means binding. It has no zero-point, thermal or spin–orbit term.", "method": "Plane-wave PAW DFT, with a dipole correction and Gaussian smearing of 0.2 eV, extrapolated to none. r²SCAN+rVV10 relaxed the slabs at a cutoff of 570 eV with a Γ-centred 3×3 mesh. rev-vdW-DF2 and vdW-DF2 each relaxed the lowest structure and its references again, with no search of its own (so a looser form may be lower in it) and with the slab scaled to its own lattice, at 510 eV (570 for vdW-DF2). The free adsorbate is in a box, at Γ with 0.01 eV of smearing, relaxed from a conformer that the learned potential OrbMol chose. The DFT code's cutoffs are the middle of a smooth edge, and its single points have its search for lower electronic states. The slab's runs have no spin.", "slab": "The slab was cut from the bulk crystal, with 4 atomic layers. The lowest 2 are held at the bulk's places. Its cell has 64 W and 8 O, and one adsorbate on one side, which is 0.88 per nm².", "search": "The learned potential PET-MAD with D3 and another learned potential proposed poses from 240 starts and 48 further moves. DFT took a few steps in 10 trials, and went on to relax 4. The search was for the whole molecule, and didn't look for its reactions, whose products may lie much lower. Starts were put in contact, so a barrier may lie between the gas and a structure here.", "known_errors": "This sort of face wasn't checked against measurements. On others r²SCAN+rVV10 mostly bound small adsorbates too strongly, with mean errors of 23% for atoms, radicals and CO on bare metals, 31% for other molecules there and 41% on bare conducting compounds. Against the RPA on its own structures, on Cu, Ru, Mo and TiN, r²SCAN+rVV10 bound molecules more strongly by 0.42 eV on average (44%, in 38 cases), and atoms and radicals by 0.45 eV (12%, in 17). rev-vdW-DF2 did so by 21% and 13%. In 70 random cases, two searches that were at least as thorough as this one differed by over 0.05 eV in five (by up to 1.2 eV, or about 50%), and in a sixth only one of them found a minimum with the molecule whole. So a lower structure is missed in a few per cent or more. In 25 cases, 1.3 to 2 times the area moved the energy by 0.02 eV on average (1%), and 0.19 at most. On ten metallic faces two more held layers moved CO's and O's energies by 0.06 eV on average (2%), and by 0.13 at most.", "adsorption_energy_eV": {"r²SCAN+rVV10": -1.56, "rev-vdW-DF2": -1.26, "vdW-DF2": -1.11}, "agreement": "The 3 functionals agree on the sign. They span 0.45 eV, or 29% of r²SCAN+rVV10's value.", "log10_of_the_desorption_rate_per_s": {"about": "Only an estimate, which takes the binding energy for the barrier. Its prefactor of 1e16 per second is assumed, and could be off by two or three powers of ten. Each 0.1 eV of error in the energy is about another, and r²SCAN+rVV10 mostly binds too strongly, so the true rate is probably higher, and may lie outside the range. A reaction may come first.", "150 °C": {"r²SCAN+rVV10": -3, "range_over_the_functionals": [-3, 3]}, "300 °C": {"r²SCAN+rVV10": 2, "range_over_the_functionals": [2, 6]}}, "in_r²SCAN+rVV10": {"geometry": {"about": "A bond here is a distance within 0.4 Å of the sum of two covalent radii, or 0.3 Å with H.", "binding": "2 of its O are each bonded to 1 W of the surface.", "bonds_to_the_surface": {"adsorbate O (which had bonds to 1 C and 1 Si) to surface W (which had 1 O among its neighbours)": {"ang": [2.52, 2.56], "bond_index_ICOBI": [0.15, 0.14]}}, "height_of_its_lowest_O_over_the_outermost_O_ang": 1.32, "its_most_changed_bonds_free_and_adsorbed_ang": {"C–O": [[1.427, 1.475], [1.427, 1.467], [1.427, 1.44], [1.427, 1.438]], "Si–O": [[1.625, 1.663], [1.625, 1.662], [1.625, 1.61], [1.625, 1.611]]}, "largest_move_in_the_slab_but_for_H_ang": {"O": 0.09}, "shortest_distance_to_its_periodic_images_ang": 2.68}, "parts_of_the_energy_eV": {"straining_the_slab": 0.16, "straining_the_adsorbate": 0.4, "between_its_periodic_images_without_the_slab": -0.04, "joining_the_two_in_those_shapes": -2.08}, "rVV10's_term_within_the_whole_eV": -1.1, "bader_charges_e": {"net_on_the_adsorbate's_atoms": 0.03, "at_its_closest_bonds_before_and_after": {"adsorbate O (which had bonds to 1 C and 1 Si)": [-1.42, -1.39], "surface W (which had 1 O among its neighbours)": [0.38, 0.5]}}, "dipole_of_the_free_adsorbate_debye": 0.01, "work_function_clean_and_covered_eV": [5.13, 4.05], "d_band_centre_of_the_clean_site_from_the_fermi_level_eV": {"W": -0.18}, "other_relaxed_structures": [{"binding": "2 of its O are each bonded to 1 W of the surface.", "closest_bonds": ["adsorbate O (which had bonds to 1 C and 1 Si) to surface W (which had 1 O among its neighbours), 2.52 Å", "adsorbate O (which had bonds to 1 C and 1 Si) to surface W (which had 1 O among its neighbours), 2.58 Å"], "energy_from_the_same_zero_eV": -1.47}], "structure": {"about": "In Å, from the slab's nearest atom, with z along the outward normal.", "cell_ang": [[10.951, 0.0, 0.0], [-3.65, 10.325, 0.0], [0.0, 0.0, 32.0]], "adsorbate": ["Si -1.66 -2.44 2.34", "C 1.98 -2.14 3.07", "C 0.74 -1.28 3.02", "O -0.44 -2.06 3.32", "H 1.96 -2.90 2.29", "H 2.09 -2.62 4.04", "H 2.86 -1.51 2.90", "H 0.64 -0.81 2.04", "H 0.79 -0.50 3.78", "C -3.49 0.32 2.70", "C -2.14 0.13 2.06", "O -2.02 -1.16 1.35", "H -3.54 1.33 3.10", "H -4.30 0.21 1.97", "H -3.66 -0.39 3.51", "H -1.95 0.89 1.31", "H -1.34 0.19 2.79", "C -0.03 -5.19 2.83", "C -1.25 -5.03 1.97", "O -1.34 -3.71 1.32", "H 0.88 -5.02 2.25", "H -0.04 -4.52 3.69", "H -0.01 -6.22 3.20", "H -1.22 -5.75 1.14", "H -2.17 -5.21 2.52", "C -5.29 -2.75 3.18", "C -4.05 -3.60 3.05", "O -2.86 -2.84 3.34", "H -5.31 -1.96 2.42", "H -6.17 -3.38 3.02", "H -5.36 -2.30 4.17", "H -4.07 -4.41 3.78", "H -4.00 -4.03 2.05"], "nearest_atoms_of_the_slab": ["O 0.00 0.00 0.00", "O -0.98 2.53 0.00", "O -5.56 -0.06 0.00", "O -3.73 -5.23 -0.01", "O 1.74 -5.22 0.01", "W -1.53 -0.90 -1.12", "O 0.88 -2.60 0.02", "O -4.64 -2.65 0.00", "W -0.62 -3.49 -1.12", "W -2.32 -6.16 -1.17", "W -2.43 1.71 -1.21", "W 0.31 -6.05 -1.21", "O -2.81 -7.81 0.00", "W -3.25 -3.58 -1.16", "W 1.34 -0.98 -1.16", "W -4.15 -0.99 -1.15", "W -5.05 1.59 -1.15", "W 0.43 1.61 -1.16", "W 2.24 -3.56 -1.15"]}}, "as_the_other_functionals_relaxed_it": {"rev-vdW-DF2": {"lattice_longer_by_percent": 0.3, "bond_from_its_O_to_W_ang": 2.6}, "vdW-DF2": {"lattice_longer_by_percent": 2.7, "binding": "No atom of it is within bonding distance of the surface, and it has no ordinary hydrogen bond.", "distance_from_its_O_to_W_ang": 3.0}}, "orbital_levels_from_the_vacuum_eV": {"about": "An empty level within 1.2 eV of the vacuum is left out.", "r²SCAN+rVV10": {"free_adsorbate": {"highest_filled": -6.66}}}, "runs_below": "They are those on the slab with its adsorbate, and any that ran out of memory. The references' had like inputs, and are left out with their warnings. The first steps were stopped after six on purpose, which the DFT code can call a failure.", "run_times": ["run in the DFT code that needed more memory, 10 runs: 47 to 2,016 s each on 8 vCPUs (AMD EPYC, Intel Xeon).", "relaxations with a learned potential, and not DFT (105 atoms): 22 s on one shared H100.", "search for poses with the learned potential PET-MAD-S 1.6.0 and D3 (105 atoms): 1,719 s on 16 vCPUs (AMD EPYC).", "r²SCAN+rVV10 first steps from several poses in the DFT code, 3 runs (105 atoms): 906 to 1,922 s each on 16 vCPUs (AMD EPYC, Intel Xeon).", "r²SCAN+rVV10 relaxation, 4 runs (105 atoms): 947 to 3,354 s each on 16 vCPUs (AMD EPYC, Intel Xeon).", "r²SCAN+rVV10 single point, 2 runs (105 atoms): 293 to 511 s each on 16 vCPUs (AMD EPYC).", "rev-vdW-DF2 relaxation (105 atoms): 1,328 s on 8 vCPUs (Intel Xeon).", "rev-vdW-DF2 single point (105 atoms): 100 s on 16 vCPUs (AMD EPYC).", "vdW-DF2 relaxation (105 atoms): 1,467 s on 16 vCPUs (Intel Xeon).", "vdW-DF2 single point (105 atoms): 87 s on 16 vCPUs (AMD EPYC)."]}